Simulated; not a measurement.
{"formula": "CdGa4As4Se", "space_group": "R3m", "property": "point defect", "of": {"defect": "N on Se's site"}, "method": {"name": "r²SCAN supercell at one k-point, searched from several starting structures in PBEsol, corrected for its size, and set against HSE06's band edges", "program": "VASP 6.6.1, with our DFT code for the band edges and the permittivity, and pydefect 0.10.1 for the correction", "known_error": "Twenty-four acceptors' levels were 0.26 eV from measured ones on average, and mostly too deep; formation energies were 0.5 eV off for Schottky and Frenkel pairs, nearly all in halides, and a like calculation of neutral oxygen vacancies was 0.8 eV off."}, "notes": ["Charges from +1 to −1 were calculated, in a supercell of 70 atoms whose images lie 10.7 Å apart. There, at one mean-value k-point, away from Γ, VASP relaxed ten defect structures with PBEsol, and then, with r²SCAN, the best at each charge that the defect held. A relaxation stops, often at its first step in the second functional, once it is predicted to gain under 4 meV more in the first or 8 meV in the second, and that gain is counted. One that runs out of steps may have up to 50 meV left. The size correction (after Kumagai and Oba) uses a static permittivity of 13.3 to 13.4 by axis.", "N₂ is taken as no richer than at 1000 K and 1 bar, and all else is at 0 K.", "Only the nearest neighbours are listed, so longer bonds may be left out."], "caution": "Some of these results are doubtful; see the notes after them.", "structure": {"cell": {"a": 4.042, "c": 50.452}, "sites": [["Cd", "3a", 0, 0, 0], ["Ga", "3a", 0, 0, 0.1964], ["Ga", "3a", 0, 0, 0.4004], ["Ga", "3a", 0, 0, 0.5941], ["Ga", "3a", 0, 0, 0.7984], ["As", "3a", 0, 0, 0.0513], ["As", "3a", 0, 0, 0.2453], ["As", "3a", 0, 0, 0.4493], ["As", "3a", 0, 0, 0.8473], ["Se", "3a", 0, 0, 0.6422]], "relaxed_in": "r²SCAN", "starting_structure": "a calculated one from the Materials Project"}, "values": {"host_band_gap_eV": 1.11, "stable_charges": [0, -1], "transition_levels": [{"charges": "0/-1", "above_valence_band_eV": 0.04, "below_conduction_band_eV": 1.07, "kind": "shallow acceptor"}], "formation_energy_with_fermi_level_at_valence_band_top_eV": {"0": 1.95, "-1": 1.99}, "formation_energy_with_fermi_level_in_mid_gap_eV": 1.43, "growth_for_these_energies": {"favours_the_defect": "most", "chemical_potentials_from_elements_at_0_K_eV": {"N": -1.03, "Se": -1.53}, "in_equilibrium_with": ["the phases into which the crystal would decompose, in its place", "elemental Cd", "N₂ gas at 1000 K and 1 bar", "solid CdSe from the Materials Project"]}}, "ground_state": {"method": "r²SCAN", "program": "our DFT code", "energy_above_hull_meV_per_atom": 24, "magnetic_order": "none"}, "notes_on_the_results": {"notes": ["Aligned by the mean electrostatic potential, HSE06's valence-band top lies 0.16 eV below r²SCAN's, and its conduction-band bottom 0.22 eV above r²SCAN's, whose gap is 0.73 eV with the supercell's settings. Unless it is said below, a deep level stays put while those edges move, so its depth changes by that edge's shift.", "The level (0/−1) is shallow: no deeper state of its hole was found by a search that began in PBEsol, and a hydrogen-like model with a calculated band mass of 0.47 free-electron masses binds it by roughly 0.036 eV.", "At a charge of −1, it has 1 Ga at 1.90 Å and 3 Cd at 2.21 Å, where Se had 1 Ga at 2.43 Å and 3 Cd at 2.64 Å.", "These energies put the crystal 24 meV per atom above its competing phases of other formulas, which is within the functional's error, so it is taken as level with them, which narrows the chemical potentials' range or fixes them.", "With the Fermi level at the valence-band top, the formation energy is 3.80 eV at a charge of +1. By these runs that charge is never stable, and in a larger cell the defect may not keep it.", "The remaining notes are on the crystal's structure and ground state.", "At its size, the gap in r²SCAN is typically 20 to 40% too narrow, by our tests, and can be under half the real one."]}, "run_times": {"this_property": ["Our DFT code, r²SCAN single point (10 atoms, 49 k-points): 10 s on 4 vCPUs (AMD EPYC).", "Our DFT code, HSE06 single point with band energies (10 atoms, 100 k-points, bands at 1 k-point): 60 min on 16 vCPUs (AMD EPYC).", "Our DFT code, r²SCAN single point with band energies (10 atoms, 100 k-points, bands at 4 k-points): 12 s on 4 vCPUs (AMD EPYC).", "Our DFT code, r²SCAN DFPT Γ-point phonons, permittivity and Born charges with their ground state (10 atoms, 196 k-points, further k-points of its own for the field's response): 2.5 min on 16 vCPUs (AMD EPYC).", "pydefect, finite-size charge corrections, 9 runs: 2 to 3 s each on 4 vCPUs (AMD EPYC), summing to 23 s.", "Its runs, timed or not, include those on the perfect crystal, and any on an element, but not those behind its hull of competing phases."]}}